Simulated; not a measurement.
{"reaction": "Sn(OiPr)4 + H2S → Sn(OiPr)3(SH) + iPrOH", "what": "Exchange of OiPr in tetraisopropoxotin with H2S, in the gas", "ligands": {"OiPr": "isopropoxo", "SH": "sulfanyl"}, "about": "Each species is calculated as one uncharged molecule in vacuum, in its lowest form found, whatever its form in a real solid, liquid or vapour. Molecules are chosen to fill series, and some have never been made.", "series": ["Exchange of OiPr in M(OiPr)4 with H2S, in the gas", "Exchange of X in SnX4 with H2S, in the gas", "Exchange of OiPr in Sn(OiPr)4 with a co-reactant, in the gas"], "method": {"program": "The DFT code, in Gaussian basis sets, with all electrons and scalar relativity (X2C).", "structures": "Shapes, conformers and spins were searched with the learned potential OrbMol-v2. The lowest few of each spin were then relaxed in PBE0-D3(BJ), which also gave the harmonic vibrations. That used x2c-TZVPPall on C and H, and the energies' basis on other atoms.", "energies": "Single points on those structures, each with a search for lower electronic states, in x2c-TZVPPall (quadruple zeta from K on) with added diffuse functions, and with no counterpoise correction. Open shells are unrestricted, and so is a singlet where that lowers it. Each species has the spin that is lowest in ωB97M-V, which is the main method. ωB97M(2) is a double hybrid.", "thermal_terms": "An ideal gas at 1 bar, of rigid rotors with PBE0-D3(BJ)'s unscaled harmonic vibrations. The entropy of modes under about 100 cm⁻¹ is damped by Grimme's formula. Only one conformer counts, so entropies and free energies of floppy molecules are rough. All the methods share these terms, and the spin–orbit shift.", "charges_and_bond_orders": "Intrinsic charges and spin populations come from the DFT code's own form of intrinsic atomic orbitals, and bond orders are Wiberg–Mayer indices in similar orbitals.", "spin_orbit_coupling": "Its shift is that of self-consistent two-component PBE0, in a triple-zeta basis with spin–orbit core potentials on heavy atoms. A light degenerate radical has its first-order lowering instead, and a free F, Cl or Br atom has its hydride's shift plus that lowering (an atom's from the DFT code's built-in PBE atom)."}, "check_against_measurements": "This reaction counts as unchecked, as the check had too few cases like it. On 30 measured exchange enthalpies (nearly all the mean, per ligand, of replacing all of a centre's halides, methyls or hydrides with HF or water), ωB97M-V is off by a mean of 5 kJ/mol (11%), and passes the marks that were set beforehand.", "check_of_the_search": "Of 139 random reactions that were searched again, with 2.5 times the effort and other random starts, 0 of 263 species and 2 of 32 saddles came out over 4 kJ/mol lower. The largest fall in a barrier was 41 kJ/mol (13%). The reaction enthalpies moved by a mean of 0.1 kJ/mol (0.04%). That leaves out 1 whose repeat hadn't ended.", "products_less_reactants": {"enthalpy_at_298_K_kJ_per_mol": {"ωB97M-V": -26.7, "PBE0-D3(BJ)": -36.9, "r²SCAN-D4": -28.4, "ωB97M(2)": -27.6}, "agreement": "The 4 values agree on its sign. They span 10 kJ/mol, or 38% of ωB97M-V's.", "its_parts_kJ_per_mol": {"ωB97M-V electronic energy": -34.9, "spin–orbit shift": -0.1, "PBE0-D3(BJ) zero-point energy": 10.3, "heating to 298 K": -1.9}, "PBE0-D3(BJ)_entropy_at_298_K_J_per_mol_K": 55, "ωB97M-V_Gibbs_energy_at_1_bar_kJ_per_mol": {"298 K": -43, "500 K": -56, "700 K": -69}, "D3(BJ)_dispersion's_part_of_PBE0's_value_kJ_per_mol": 10.7}, "barrier": {"path": "One step, in the reactant's spin, in which one molecule of the co-reactant binds to the centre, and passes a hydrogen to the leaving ligand's donor atom. No other mechanism was searched, and one may be faster. Any complex of the two reactants isn't calculated here. Where a Lewis acid meets a base such as NH3 or H2O, the barrier from their complex can be higher by 100 kJ/mol or more.", "search": "It's the lowest found in 48 tries with the learned potential OrbMol-v2, refined in PBE0-D3(BJ). Only the potential's own saddle, which lies close by, was followed downhill to both sides.", "check_against_measurements": "This kind of step is unchecked, as the check had no such case. A check on 9 measured activation energies (of β-hydride elimination from alkyls of B, Al and Ga, and of the decay of SiH4, Si2H6 and GeH4) missed its marks, as only 5 gave a saddle in PBE0. With ωB97M-V added for such saddles, 9 of the same cases give one, and ωB97M-V is off by a mean of 10 kJ/mol (6.3%), and most on Si2H6, whose saddle lies under its products. Its changes between like molecules are 83% off, and too few are clear for a verdict.", "from_the_separate_reactants_to_the_saddle_without_tunnelling": {"enthalpy_at_298_K_kJ_per_mol": {"ωB97M-V": 9.2, "PBE0-D3(BJ)": -7.3, "r²SCAN-D4": -12.5, "ωB97M(2)": 5.7}, "agreement": "The 4 values disagree on its sign. They span 22 kJ/mol, or 236% of ωB97M-V's.", "its_parts_kJ_per_mol": {"ωB97M-V electronic energy": 11.9, "spin–orbit shift": 0.1, "PBE0-D3(BJ) zero-point energy": -0.3, "heating to 298 K": -2.4}, "PBE0-D3(BJ)_entropy_at_298_K_J_per_mol_K": -139, "ωB97M-V_Gibbs_energy_at_1_bar_kJ_per_mol": {"298 K": 51, "500 K": 80, "700 K": 109}, "D3(BJ)_dispersion's_part_of_PBE0's_value_kJ_per_mol": -8.5}, "saddle_in_PBE0-D3(BJ)": {"imaginary_wavenumber_cm⁻¹": 726, "breaking": [{"bond": "S–H", "length_Å": 1.525, "order": 0.62}, {"bond": "Sn–O", "length_Å": 2.043, "order": 0.54}], "forming": [{"bond": "O–H", "length_Å": 1.35, "order": 0.3}, {"bond": "Sn–S", "length_Å": 2.741, "order": 0.38}], "moving_hydrogen's_intrinsic_charge_e": 0.23, "centre's_intrinsic_charge_e": 1.69, "atoms_Å": "Sn 0.000 0.000 0.000; C 1.477 0.561 3.103; C 2.162 -0.221 2.001; C 3.141 -1.241 2.543; O 1.210 -0.939 1.223; H 2.209 1.081 3.724; H 0.804 1.312 2.684; H 0.900 -0.114 3.740; H 2.705 0.485 1.361; H 2.622 -1.957 3.184; H 3.611 -1.791 1.726; H 3.922 -0.752 3.129; C 0.068 -1.266 -4.068; C 0.186 -1.517 -2.579; C 1.502 -2.173 -2.211; O 0.044 -0.261 -1.939; H 0.126 -2.205 -4.623; H -0.883 -0.784 -4.299; H 0.876 -0.613 -4.405; H -0.632 -2.181 -2.270; H 2.337 -1.533 -2.507; H 1.611 -3.136 -2.714; H 1.567 -2.348 -1.134; C -3.599 1.747 1.756; C -2.461 1.746 0.760; C -2.926 1.959 -0.665; O -1.775 0.497 0.882; H -4.120 2.705 1.736; H -3.225 1.577 2.766; H -4.319 0.961 1.516; H -1.740 2.526 1.021; H -3.630 1.177 -0.960; H -3.425 2.925 -0.765; H -2.082 1.942 -1.357; C 2.689 2.013 -1.213; C 1.256 2.490 -1.067; C 1.180 3.986 -0.838; O 0.622 1.864 0.034; H 2.721 0.934 -1.380; H 3.258 2.244 -0.309; H 3.178 2.495 -2.062; H 0.719 2.247 -1.993; H 1.705 4.251 0.083; H 1.636 4.532 -1.667; H 0.141 4.304 -0.744; S -1.639 -2.170 0.345; H -2.152 -0.794 0.757; H -1.047 -2.399 1.528"}}, "rates": {"method": "Transition-state theory for this one path, with no tunnelling or recrossing, for a free precursor molecule in 100 Pa of the co-reactant. It's capped where the step or its reverse would outrun the collisions of hard spheres 5 Å across. Where the two bind by over about 90 kJ/mol, most of the precursor can be held as their complex, and reacts more slowly than this. It's the forward rate alone, in the high-pressure limit, so a small molecule at a reactor's pressure can be far slower, and a surface far faster. The rates aren't checked against measurements, and an error of 10 kJ/mol changes one 8-fold at 300 °C. The methods share their entropies, whose error can be tenfold too, and isn't in the spread.", "200 °C": {"log10_of_the_rate_per_s": {"ωB97M-V": 1.6, "PBE0-D3(BJ)": 3.4, "r²SCAN-D4": 4.0, "ωB97M(2)": 2.0}, "spread_across_methods_in_powers_of_ten": 2.4, "in_ωB97M-V": {"set_by": "the saddle", "ΔH_kJ_per_mol": 10, "log10_of_the_prefactor_of_exp(−ΔH/RT)_per_s": 2.7}}, "300 °C": {"log10_of_the_rate_per_s": {"ωB97M-V": 1.8, "PBE0-D3(BJ)": 3.3, "r²SCAN-D4": 3.8, "ωB97M(2)": 2.1}, "spread_across_methods_in_powers_of_ten": 2.0, "in_ωB97M-V": {"set_by": "the saddle", "ΔH_kJ_per_mol": 11, "log10_of_the_prefactor_of_exp(−ΔH/RT)_per_s": 2.8}}, "400 °C": {"log10_of_the_rate_per_s": {"ωB97M-V": 2.0, "PBE0-D3(BJ)": 3.3, "r²SCAN-D4": 3.7, "ωB97M(2)": 2.3}, "spread_across_methods_in_powers_of_ten": 1.7, "in_ωB97M-V": {"set_by": "the saddle", "ΔH_kJ_per_mol": 12, "log10_of_the_prefactor_of_exp(−ΔH/RT)_per_s": 2.9}}}, "species": [{"species": "Sn(OiPr)4", "name": "tetraisopropoxotin", "formula": "C12H28O4Sn", "spin": "singlet", "starts_relaxed": {"by the learned potential": 88, "by DFT, until clearly higher": 2}, "in_PBE0-D3(BJ)": {"bonds_to_the_centre": [{"ligand": "OiPr", "count": 4, "distances_Å": {"Sn–O": 1.952}, "bond_order": 0.73, "relaxed_force_constant_N_per_m": 317, "ligand's_intrinsic_charge_e": -0.44}], "angles_degrees": {"O–Sn–O": [107, 108, 114]}, "centre's_charge_e": {"intrinsic": 1.76, "Bader": 2.45}, "dipole_moment_D": 0.01, "highest_filled_level_eV": -7.6, "orbital_gap_eV": 6.78, "zero_point_energy_kJ_per_mol": 1030.3, "entropy_at_298_K_J_per_mol_K": 669, "strongest_harmonic_infrared_bands_[cm⁻¹,km/mol]": [[576, 154], [998, 400], [1163, 468], [1195, 173], [3125, 198]], "atoms_Å": "Sn 0.000 0.000 0.000; C 1.645 0.549 3.178; C 1.810 -0.656 2.273; C 0.844 -1.770 2.626; O 1.706 -0.277 0.907; H 1.819 0.277 4.222; H 2.358 1.328 2.904; H 0.634 0.953 3.090; H 2.833 -1.039 2.376; H -0.190 -1.415 2.571; H 0.958 -2.614 1.943; H 1.014 -2.124 3.645; C -1.121 -1.737 -2.969; C -0.489 -2.365 -1.743; C 1.016 -2.486 -1.875; O -0.862 -1.656 -0.568; H -0.914 -2.333 -3.861; H -2.203 -1.670 -2.846; H -0.725 -0.730 -3.126; H -0.907 -3.369 -1.603; H 1.468 -1.504 -2.053; H 1.281 -3.124 -2.720; H 1.453 -2.910 -0.970; C -3.219 -0.406 1.608; C -2.613 0.894 1.116; C -3.030 1.216 -0.305; O -1.200 0.877 1.265; H -4.310 -0.359 1.585; H -2.906 -0.606 2.634; H -2.896 -1.237 0.976; H -2.948 1.709 1.769; H -2.746 0.405 -0.983; H -4.114 1.334 -0.374; H -2.559 2.138 -0.649; C 2.696 1.602 -1.801; C 1.284 2.129 -1.638; C 1.150 3.038 -0.433; O 0.351 1.058 -1.602; H 2.761 0.958 -2.679; H 2.989 1.024 -0.921; H 3.405 2.424 -1.925; H 1.014 2.700 -2.535; H 1.449 2.513 0.481; H 1.796 3.913 -0.531; H 0.121 3.380 -0.315"}}, {"species": "H2S", "name": "hydrogen sulfide", "formula": "H2S", "smiles": "S", "spin": "singlet"}, {"species": "Sn(OiPr)3(SH)", "name": "triisopropoxo(sulfanyl)tin", "formula": "C9H22O3SSn", "spin": "singlet", "starts_relaxed": {"by the learned potential": 64, "by DFT, until clearly higher": 2}, "in_PBE0-D3(BJ)": {"bonds_to_the_centre": [{"ligand": "OiPr", "count": 3, "distances_Å": {"Sn–O": 1.95}, "bond_order": 0.75, "relaxed_force_constant_N_per_m": 321, "ligand's_intrinsic_charge_e": -0.44}, {"ligand": "SH", "count": 1, "distances_Å": {"Sn–S": 2.384}, "bond_order": 0.9, "relaxed_force_constant_N_per_m": 199, "ligand's_intrinsic_charge_e": -0.24}], "angles_degrees": {"O–Sn–O": [105, 108, 114], "O–Sn–S": [103, 110, 117]}, "centre's_charge_e": {"intrinsic": 1.57, "Bader": 2.25}, "dipole_moment_D": 0.87, "highest_filled_level_eV": -7.6, "orbital_gap_eV": 6.35, "zero_point_energy_kJ_per_mol": 796.5, "entropy_at_298_K_J_per_mol_K": 626, "strongest_harmonic_infrared_bands_[cm⁻¹,km/mol]": [[998, 315], [1151, 147], [1162, 212], [1196, 113], [3129, 83]], "atoms_Å": "Sn 0.000 0.000 0.000; C 3.151 0.513 1.668; C 2.574 -0.826 1.258; C 1.766 -1.466 2.369; O 1.818 -0.703 0.059; H 3.816 0.401 2.528; H 3.722 0.947 0.846; H 2.350 1.205 1.940; H 3.396 -1.501 0.993; H 2.390 -1.647 3.247; H 1.342 -2.417 2.044; H 0.948 -0.808 2.680; C -0.639 -3.417 -0.437; C -1.730 -2.365 -0.381; C -3.042 -2.930 0.119; O -1.371 -1.307 0.499; H 0.303 -2.992 -0.791; H -0.471 -3.836 0.558; H -0.918 -4.229 -1.113; H -1.883 -1.966 -1.394; H -3.807 -2.153 0.148; H -2.918 -3.328 1.128; H -3.390 -3.735 -0.532; C -2.388 2.106 0.681; C -1.383 1.923 1.801; C -1.919 1.041 2.911; O -0.140 1.426 1.322; H -2.686 1.133 0.272; H -3.296 2.592 1.045; H -1.970 2.718 -0.121; H -1.144 2.910 2.215; H -1.174 0.933 3.701; H -2.161 0.049 2.523; H -2.822 1.473 3.347; S -0.258 0.619 -2.287; H 1.023 0.282 -2.520"}}, {"species": "iPrOH", "name": "isopropanol", "formula": "C3H8O", "smiles": "CC(C)O", "spin": "singlet"}], "run_times": ["search over shapes, conformers and spins, with the learned potential OrbMol-v2, 4 runs (3 to 45 atoms): 17 to 1,500 s each on 4 vCPUs (AMD EPYC).", "PBE0-D3(BJ) relaxations and vibrations, in the DFT code, 2 runs (36 to 45 atoms): 562 to 1,113 s each on 16 vCPUs (AMD EPYC).", "single points in four functionals, with PBE0's charges and bond orders, in the DFT code, 2 runs (36 to 45 atoms): 241 to 441 s each on 16 vCPUs (AMD EPYC).", "PBE0-D3(BJ) relaxations and vibrations, in the DFT code, 2 runs (3 to 12 atoms): 8 to 21 s each on 4 vCPUs (AMD EPYC).", "single points in four functionals, with PBE0's charges and bond orders, in the DFT code, 2 runs (3 to 12 atoms): 10 to 40 s each on 4 vCPUs (AMD EPYC).", "PBE0 single points without and with spin–orbit coupling, in the DFT code, 3 runs (36 to 48 atoms): 40 to 52 s each on 16 vCPUs (AMD EPYC).", "PBE0 single points without and with spin–orbit coupling, in the DFT code, 2 runs (3 to 12 atoms): 3 to 5 s each on 4 vCPUs (AMD EPYC).", "search for the saddle point, with the learned potential OrbMol-v2 (48 atoms): 3,966 s on 4 vCPUs (AMD EPYC).", "PBE0-D3(BJ) saddle search and vibrations, in the DFT code (48 atoms): 321 s on 32 vCPUs (AMD EPYC).", "single points in four functionals, with PBE0's charges and bond orders, in the DFT code (48 atoms): 202 s on 32 vCPUs (AMD EPYC)."]}